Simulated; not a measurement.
{"formula": "FePd3", "space_group": "Pm-3m", "property": "Bader charges", "method": {"name": "r²SCAN, with Bader's analysis of the density", "program": "our DFT code", "known_error": "In our tests on over 100 crystals, our DFT code's and VASP's mean charges of an element differed by 0.01 e in the median, and by about 0.3 e at most, in perchlorates, where our DFT code's match a calculation with all the electrons."}, "notes": ["A Bader charge is not an oxidation state: in a salt it's usually smaller, and in an alloy it also counts how the atoms share the space.", "Our own script averages the atoms' charges, and gives any maximum of the density on a bond between two like atoms of a non-metal or metalloid to those atoms.", "Electrons between the atoms, as in an electride, count as an atom's unless the density has a maximum there.", "The remaining notes are on the crystal's structure and ground state.", "r²SCAN puts the magnetic metals Cr, Fe and Co too low in energy beside many of their compounds, so one that has been made can seem unstable, most of all where that element is among its competing phases.", "r²SCAN can give a metal moments that are too large, or that the real one lacks, and can choose the wrong order."], "structure": {"cell": {"a": 3.861}, "sites": [["Fe", "1a", 0, 0, 0], ["Pd", "3c", 0, 0.5, 0.5]], "relaxed_in": "r²SCAN", "starting_structure": "a calculated one from the Materials Project"}, "values": {"mean_charges_e": {"Fe": 0.84, "Pd": -0.28}, "mean_basin_volumes_Å3": {"Fe": 10.8, "Pd": 15.6}}, "ground_state": {"method": "r²SCAN", "program": "our DFT code", "energy_above_hull_meV_per_atom": 2, "magnetic_order": "ferromagnetic"}, "run_times": {"this_property": ["Our DFT code, r²SCAN single point with Bader charges (4 atoms, 3,456 k-points, spin-polarised): 27 s on 4 vCPUs (AMD EPYC)."]}}